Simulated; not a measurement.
{"material": "amorphous SiO₂/largely crystalline HfO₂ with an oxide layer of 75% Mo and 25% Te", "family": "dipole layers between amorphous silica and largely crystalline hafnia", "design": {"dopant": "Te", "codopant": "Mo", "share": 75}, "added_cations_1e14_per_cm2": {"Mo": 5.44, "Te": 1.81}, "method": "Learned potentials made this structure. NEP89 quenched the two films, and PET-MAD relaxed them, and then, with every mass set to 25 u, melted the middle of the stack at 5000 K, held it at 3200 K for 4.5 ps, cooled it to 1400 K in 9 ps and then to 100 K, and relaxed it. r²SCAN at 500 eV (PAW, Γ point, dipole correction) then relaxed it for up to 12 steps, towards 0.12 eV/Å. Atoms tagged 0 stayed where the potentials put them, and those tagged 2 moved as one body. The undoped stacks' and crystalline oxides' values were calculated beforehand in the DFT code, with the same PAW files. A threshold shift is the vacuum step of a blank, which is the same stack with a layer of HfO₂, less this stack's.", "check_against_measurements": "This method missed its check: for six elements, differences between mean shifts were 0.32 V off, where 0.25 was allowed and predicting no change gives 0.44. That supports a large change's direction, and not its size. The other quantities are unchecked. No measured shift was compared for Mo. No measured shift was compared for Te.", "limits": "There is no silicon channel, gate metal or fixed charge, and the layer was put at the interface by hand. The potentials have no explicit long-range electrostatics. PET-MAD's energies favour large dipoles more than r²SCAN's do, so it probably exaggerates differences between layers. The slab's free faces can set its gap. The melt's height is fixed by an assumed volume for each oxide, which the added thickness mostly repeats.", "note": "This is one small glass. Its step scatters from glass to glass by 0.6 to 1.2 V, depending on the layer, so only the mean of many is a prediction. A state's shares are as the DFT code divides it among the atoms, and another division would give other shares.", "zero_of_the_shifts": "The blank only adds HfO₂ to HfO₂, which should shift nothing, yet its vacuum step lies 0.26 ± 0.05 V from that of the stack with no layer, for an unknown cause. So the zero of these shifts is unsure by about that much, and those from the blank were mostly more negative than the measured ones.", "threshold_shift_of_all_cells_V": {"mean": -0.479, "standard_error": 0.072, "cells": 123, "mean_from_the_stack_with_no_layer": -0.195}, "r2SCAN": {"vacuum_step_hafnia_less_silica_eV": -1.726, "slab_gap_eV": 2.631, "highest_filled_state_shares": {"Si": 0.0, "O": 0.8, "Hf": 0.04, "Mo": 0.01, "Te": 0.16}, "lowest_empty_state_shares": {"Si": 0.0, "O": 0.41, "Hf": 0.03, "Mo": 0.55, "Te": 0.01}, "threshold_shift_V": 0.33, "largest_force_left_eV_per_angstrom": 0.102, "dopants": {"Mo": {"effective_coordination_number": 4.15, "oxygen_bond_angstrom": 1.799, "share_of_its_oxygens_on_Si": 0.19, "share_of_its_oxygens_on_Hf": 0.5}, "Te": {"effective_coordination_number": 3.89, "oxygen_bond_angstrom": 1.971, "share_of_its_oxygens_on_Si": 0.11, "share_of_its_oxygens_on_Hf": 0.67}}, "Si_O_Si_bridges": 45, "oxygens_on_one_Si": 6, "O_O_bonds": 0}, "structure_from_the_learned_potentials": {"cell_angstrom": [10.5, 10.5, 31.0], "elements": "Si O O Si O O O O O O O O O O Si O O O O Si O Si O Si O O O Si O O Si O Si Si O O O O O Si O O Si Si Si Si Si O O O O O O Si Si O O O Si Si Si Si O O O O O O Si Si O O O O Hf O O Hf Hf O O Hf O O O O O Hf Hf O O Hf Hf O O Hf O O O O O Hf O O O Hf Hf Hf O O Hf O O O Hf O O O O O O O O Hf O Hf Hf Hf Hf O O O O O O O O Hf Hf Hf Hf O O O O O O O Mo Te Mo O O O O O O O O O O Mo O Mo O Mo O Mo O O O Te O O", "tags": "100111110011010010000000101011011001100100010100000110010011110011111001221221222221111112221121211121212221121212221122112211212111221212221111111111111111111111111111111111", "positions_angstrom": [[5.63, 5.34, 10.1], [6.033, 1.217, 6.518], [3.886, 8.082, 8.834], [5.826, 2.89, 11.743], [0.972, 1.256, 12.126], [0.571, 6.666, 12.043], [10.021, 0.433, 10.111], [7.214, 5.37, 10.518], [4.447, 2.524, 8.244], [1.002, 2.716, 5.481], [3.035, 2.551, 12.961], [7.443, 2.992, 11.684], [8.086, 0.843, 8.203], [1.41, 7.874, 9.9], [3.244, 1.565, 8.774], [6.092, 9.52, 8.05], [3.501, 5.719, 13.072], [9.304, 9.105, 8.252], [6.905, 5.936, 6.246], [1.547, 9.244, 6.084], [5.449, 5.414, 8.496], [9.769, 4.477, 8.713], [0.288, 3.91, 7.613], [2.596, 6.413, 6.208], [6.37, 10.295, 12.665], [10.462, 9.365, 5.805], [7.901, 9.567, 10.517], [6.982, 0.121, 7.22], [1.619, 4.301, 11.834], [5.09, 3.985, 10.834], [2.14, 1.703, 6.096], [9.417, 4.646, 11.927], [4.124, 6.946, 12.209], [4.805, 9.402, 9.021], [7.857, 9.764, 6.152], [8.858, 3.475, 9.591], [2.909, 7.978, 12.01], [8.753, 5.523, 8.023], [1.642, 5.239, 5.61], [2.554, 1.459, 11.857], [5.622, 3.816, 6.345], [9.032, 7.354, 6.189], [8.516, 5.862, 6.459], [7.78, 9.588, 12.19], [4.952, 2.414, 6.693], [10.382, 0.159, 11.686], [9.152, 8.893, 6.617], [4.192, 6.049, 6.188], [2.104, 0.169, 5.544], [2.278, 7.878, 5.502], [9.487, 4.816, 5.598], [2.743, 1.848, 10.284], [0.58, 9.238, 11.926], [5.515, 5.344, 6.861], [2.284, 7.912, 8.585], [5.186, 9.432, 10.571], [2.138, 6.531, 7.762], [2.01, 1.713, 7.732], [8.794, 10.254, 9.293], [1.38, 7.938, 11.501], [0.368, 5.192, 11.403], [8.246, 4.171, 10.932], [3.814, 0.082, 8.612], [1.738, 9.137, 7.688], [0.201, 5.266, 9.789], [9.014, 0.113, 12.572], [4.73, 6.476, 10.784], [3.54, 0.185, 12.208], [5.083, 0.045, 11.72], [0.465, 4.179, 6.023], [3.65, 2.209, 5.746], [5.354, 7.609, 12.99], [7.324, 10.09, 25.453], [2.076, 3.079, 25.47], [7.38, 8.352, 21.39], [2.077, 10.083, 25.458], [4.52, 6.576, 25.519], [5.06, 6.444, 20.086], [5.949, 3.079, 23.979], [9.764, 3.083, 25.516], [7.324, 3.086, 25.446], [0.704, 10.084, 23.986], [9.766, 6.586, 25.51], [3.848, 4.836, 19.888], [7.33, 5.384, 13.761], [8.79, 3.202, 21.592], [6.247, 3.114, 21.897], [4.701, 4.93, 16.606], [2.435, 4.737, 21.39], [2.076, 6.586, 25.469], [4.52, 3.074, 25.514], [0.706, 3.085, 23.995], [7.731, 4.91, 21.427], [0.998, 2.998, 21.877], [10.089, 4.834, 23.701], [7.528, 1.496, 21.34], [2.113, 8.331, 23.507], [1.134, 8.376, 19.776], [5.618, 6.297, 17.889], [3.513, 9.914, 21.552], [7.361, 8.333, 23.502], [10.051, 6.944, 20.122], [10.087, 8.335, 23.695], [6.176, 6.625, 21.852], [2.116, 4.836, 23.514], [8.619, 8.334, 25.084], [3.368, 1.326, 25.092], [2.663, 1.225, 21.421], [6.867, 9.705, 17.42], [7.362, 4.841, 23.497], [3.044, 1.756, 18.106], [4.519, 10.076, 25.517], [3.051, 6.301, 16.93], [9.766, 10.084, 25.509], [8.616, 1.334, 25.081], [7.359, 1.334, 23.495], [4.02, 1.435, 19.791], [8.667, 6.706, 21.592], [10.088, 1.337, 23.697], [4.833, 1.327, 23.695], [5.41, 9.371, 15.142], [6.655, 1.408, 15.381], [4.838, 4.83, 23.704], [3.368, 8.326, 25.092], [6.41, 4.859, 19.944], [7.126, 7.655, 17.757], [8.616, 4.834, 25.084], [2.451, 8.282, 21.409], [5.95, 10.08, 23.984], [0.95, 10.12, 21.665], [9.195, 8.933, 20.635], [6.364, 8.059, 19.674], [2.112, 1.338, 23.507], [4.836, 8.328, 23.701], [3.61, 3.059, 21.664], [7.326, 6.585, 25.463], [5.627, 3.058, 13.39], [0.707, 6.584, 23.992], [5.955, 6.58, 23.989], [3.371, 4.827, 25.097], [5.12, 3.157, 20.135], [5.341, 6.327, 15.156], [6.409, 3.982, 16.028], [9.415, 4.93, 20.066], [1.315, 4.12, 19.765], [1.045, 4.469, 14.382], [9.859, 2.594, 18.695], [7.817, 8.185, 13.017], [5.823, 0.065, 16.253], [7.172, 3.261, 14.517], [2.522, 4.235, 13.615], [9.803, 10.225, 15.793], [0.97, 6.511, 21.711], [6.638, 10.169, 21.8], [3.474, 7.711, 19.231], [4.257, 0.54, 17.038], [8.802, 7.211, 18.537], [6.667, 1.94, 19.676], [5.377, 1.51, 11.092], [0.88, 6.267, 18.475], [1.52, 1.276, 16.824], [10.27, 3.234, 20.204], [1.601, 8.748, 17.001], [2.168, 7.336, 18.021], [3.543, 4.11, 15.149], [6.708, 6.99, 14.198], [1.719, 10.182, 14.452], [0.988, 10.258, 15.969], [4.186, 3.337, 17.852], [3.561, 6.624, 21.578], [1.554, 1.277, 19.688], [0.004, 10.28, 19.921], [9.493, 1.157, 20.776], [7.557, 7.514, 15.719]]}, "structure_after_r2SCAN": {"cell_angstrom": [10.5, 10.5, 31.0], "elements": "Si O O Si O O O O O O O O O O Si O O O O Si O Si O Si O O O Si O O Si O Si Si O O O O O Si O O Si Si Si Si Si O O O O O O Si Si O O O Si Si Si Si O O O O O O Si Si O O O O Hf O O Hf Hf O O Hf O O O O O Hf Hf O O Hf Hf O O Hf O O O O O Hf O O O Hf Hf Hf O O Hf O O O Hf O O O O O O O O Hf O Hf Hf Hf Hf O O O O O O O O Hf Hf Hf Hf O O O O O O O Mo Te Mo O O O O O O O O O O Mo O Mo O Mo O Mo O O O Te O O", "tags": "100111110011010010000000101011011001100100010100000110010011110011111001221221222221111112221121211121212221121212221122112211212111221212221111111111111111111111111111111111", "positions_angstrom": [[5.666, 5.368, 10.093], [6.033, 1.217, 6.518], [3.886, 8.082, 8.834], [5.831, 2.946, 11.745], [0.981, 1.331, 12.091], [0.515, 6.714, 12.032], [10.056, 0.444, 10.08], [7.252, 5.366, 10.513], [4.447, 2.524, 8.244], [1.002, 2.716, 5.481], [3.058, 2.591, 12.97], [7.452, 2.999, 11.684], [8.086, 0.843, 8.203], [1.412, 7.876, 9.901], [3.244, 1.565, 8.774], [6.092, 9.52, 8.05], [3.623, 5.73, 13.036], [9.304, 9.105, 8.252], [6.905, 5.936, 6.246], [1.547, 9.244, 6.084], [5.449, 5.414, 8.496], [9.769, 4.477, 8.713], [0.288, 3.91, 7.613], [2.596, 6.413, 6.208], [6.396, 10.354, 12.655], [10.462, 9.365, 5.805], [7.901, 9.635, 10.49], [6.982, 0.121, 7.22], [1.689, 4.414, 11.827], [5.104, 4.022, 10.813], [2.14, 1.703, 6.096], [9.458, 4.603, 11.93], [4.169, 6.996, 12.191], [4.805, 9.402, 9.021], [7.857, 9.764, 6.152], [8.873, 3.456, 9.584], [2.905, 7.974, 12.013], [8.753, 5.523, 8.023], [1.642, 5.239, 5.61], [2.573, 1.492, 11.866], [5.622, 3.816, 6.345], [9.032, 7.354, 6.189], [8.516, 5.862, 6.459], [7.805, 9.683, 12.144], [4.952, 2.414, 6.693], [10.416, 0.208, 11.66], [9.152, 8.893, 6.617], [4.192, 6.049, 6.188], [2.104, 0.169, 5.544], [2.278, 7.878, 5.502], [9.487, 4.816, 5.598], [2.769, 1.863, 10.291], [0.621, 9.293, 11.914], [5.515, 5.344, 6.861], [2.284, 7.912, 8.585], [5.178, 9.478, 10.574], [2.138, 6.531, 7.762], [2.01, 1.713, 7.732], [8.819, 10.278, 9.271], [1.377, 7.961, 11.499], [0.381, 5.224, 11.404], [8.276, 4.16, 10.927], [3.814, 0.082, 8.612], [1.738, 9.137, 7.688], [0.193, 5.27, 9.793], [9.044, 0.186, 12.54], [4.815, 6.538, 10.78], [3.547, 0.214, 12.247], [5.084, 0.081, 11.732], [0.465, 4.179, 6.023], [3.65, 2.209, 5.746], [5.372, 7.751, 12.953], [7.483, 10.425, 25.38], [2.235, 3.414, 25.397], [7.53, 8.672, 21.317], [2.236, 10.419, 25.385], [4.679, 6.911, 25.446], [5.209, 6.774, 20.005], [6.108, 3.414, 23.906], [9.923, 3.418, 25.443], [7.483, 3.421, 25.373], [0.863, 10.419, 23.913], [9.924, 6.921, 25.437], [3.977, 5.185, 19.816], [7.382, 5.507, 13.694], [8.933, 3.516, 21.511], [6.391, 3.438, 21.821], [4.76, 5.21, 16.554], [2.572, 5.09, 21.308], [2.235, 6.921, 25.396], [4.679, 3.409, 25.441], [0.865, 3.42, 23.922], [7.882, 5.233, 21.355], [1.137, 3.32, 21.807], [10.248, 5.169, 23.628], [7.654, 1.82, 21.261], [2.272, 8.667, 23.433], [1.277, 8.722, 19.712], [5.745, 6.574, 17.813], [3.641, 10.27, 21.509], [7.52, 8.668, 23.428], [10.196, 7.254, 20.035], [10.246, 8.67, 23.622], [6.326, 6.957, 21.778], [2.274, 5.171, 23.44], [8.778, 8.669, 25.01], [3.527, 1.662, 25.018], [2.779, 1.579, 21.362], [6.897, 9.916, 17.327], [7.521, 5.177, 23.424], [3.111, 2.102, 18.07], [4.678, 10.411, 25.444], [3.185, 6.667, 16.855], [9.924, 10.419, 25.436], [8.774, 1.669, 25.007], [7.518, 1.67, 23.422], [4.108, 1.781, 19.738], [8.816, 7.035, 21.511], [10.247, 1.672, 23.623], [4.992, 1.662, 23.622], [5.288, 9.605, 15.14], [6.637, 1.618, 15.335], [4.997, 5.165, 23.631], [3.527, 8.661, 25.019], [6.556, 5.181, 19.878], [7.27, 7.9, 17.675], [8.775, 5.169, 25.01], [2.606, 8.626, 21.339], [6.109, 10.415, 23.911], [1.077, 10.458, 21.584], [9.346, 9.248, 20.559], [6.547, 8.347, 19.586], [2.271, 1.674, 23.434], [4.995, 8.663, 23.628], [3.743, 3.411, 21.602], [7.485, 6.92, 25.389], [5.642, 3.208, 13.377], [0.866, 6.92, 23.919], [6.114, 6.915, 23.916], [3.53, 5.162, 25.024], [5.243, 3.484, 20.058], [5.378, 6.497, 15.078], [6.43, 4.192, 15.967], [9.577, 5.247, 20.01], [1.474, 4.379, 19.675], [1.085, 4.499, 14.353], [9.952, 2.943, 18.606], [7.867, 8.262, 12.933], [5.8, 0.285, 16.224], [7.187, 3.41, 14.497], [2.579, 4.285, 13.614], [9.768, 10.585, 15.983], [1.129, 6.834, 21.631], [6.791, 10.489, 21.726], [3.639, 8.082, 19.162], [4.296, 0.794, 17.087], [8.98, 7.514, 18.43], [6.776, 2.246, 19.605], [5.359, 1.56, 11.13], [1.087, 6.567, 18.479], [1.607, 1.612, 16.765], [10.404, 3.532, 20.122], [1.674, 9.09, 16.986], [2.317, 7.688, 17.976], [3.565, 4.282, 15.176], [6.764, 7.117, 14.112], [1.522, 10.481, 14.419], [0.964, 10.588, 16.005], [4.3, 3.643, 17.841], [3.716, 6.975, 21.507], [1.64, 1.601, 19.629], [0.132, 10.59, 19.839], [9.613, 1.471, 20.676], [7.582, 7.702, 15.623]]}, "run_times": ["melt and quench of 2 cells with the learned potential PET-MAD, 64 runs (174 atoms): 2,649 to 7,517 s each on 4 vCPUs (AMD EPYC, Intel Xeon).", "r²SCAN relaxation, 128 runs (174 atoms): 119 to 996 s each on 16 vCPUs (AMD EPYC, Intel Xeon).", "HSE06 single point, 4 runs (174 atoms): 611 to 1,104 s each on 16 vCPUs (AMD EPYC, Intel Xeon)."]}